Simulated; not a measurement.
{"material": "TiH₂ on ZnS(110)", "family": "metallic compounds on III–V and II–VI semiconductors", "design": {"semiconductor": "ZnS", "face": "(110)", "contact": "TiH2"}, "name": "TiH₂ on ZnS(110)", "semiconductor": "ZnS", "semiconductor_face": "(110)", "contact": "TiH2", "contact_structure": "relaxed from COD 2310984", "contact_space_group": "I4/mmm", "spin": "none, so any magnetic order is left out", "terminating_element": null, "segregated_element": null, "method": "Periodic cells of alternating semiconductor and contact, each with two interfaces and its own orientation of the contact, which takes the strain. The learned potential PET-MAD chose each cell's endings and arrangement. Our DFT code then relaxed all but the semiconductor's middle in r²SCAN (PAW, 480 eV). A barrier joins r²SCAN's Fermi level to the bulk's HSE06 band edges through the electrostatic potential in that middle, with spin–orbit coupling in the valence edge. It and the interface energy are means of the cell's two interfaces. The interface energy is against the bulk semiconductor and the strained contact, whose strain energy is the learned potential's, at the chemical potentials given, which are in the middle of any range that is left free, and against the pure element for any added atoms. That with no reservoir has each cell at the potentials that favour it least, of those that the two crystals allow. A relaxation has settled once its forces are under 0.12 eV/Å and the next step promises under 0.03 eV, or once they are under 0.35 eV/Å and two steps have gained under 0.03 eV.", "check_against_measurements": {"summary": "This method failed its comparison with measurements on such contacts. Against 47 published barriers of cleanly laid contacts on III–V crystals, nearly all pure metals and two on an antimony-covered face, it was 0.30 eV off (root mean square), and 0.19 eV too low on average. The difference between two contacts on one crystal was 0.22 eV off, which is worse than the 0.17 eV of predicting none, though the difference between two semiconductors under one metal did beat that. These compounds, the ordered alloys and interface energies are unchecked. So these values are this method's, and aren't known to be a real contact's.", "properties": {}}, "notes": ["every interface is clean and at 0 K; the search lets the outer 3 to 4 Å of each crystal mix, which for a reactive metal can take up most or all of the contact, as that may be only 11 Å thick", "the search is short and can miss the lowest arrangement, and the barriers have no image lowering or band bending", "the k-mesh is shifted to leave out the zone's centre, so states at a band's very edge aren't sampled; a negative barrier means that the Fermi level lies in the band, and its size is rough", "VASP supplied the band edges' small steps from the k-mesh to the true extrema, and the spin–orbit shift", "the comparison with measurements above has no II–VI crystal; in a separate one, electron barriers on ZnS, ZnTe and CdTe were nearly 0.4 eV too low"], "caution": "Some of these results are doubtful; see the notes after them.", "electron_barrier_eV": 1.21, "hole_barrier_eV": 2.15, "hse06_band_gap_eV": 3.36, "interface_energy_J_per_m2": 0.61, "interface_energy_with_no_reservoir_J_per_m2": 1.9, "values_are": "means over the cells", "cells_without_a_result": 0, "barrier_standard_error_eV": 0.11, "barrier_standard_error_is": "from these cells' scatter", "chemical_potentials_against_the_elements_eV": {"Zn": -0.98, "S": -0.98, "Ti": -0.82, "H": -0.41}, "cells": [{"contact_face": "(110)", "contact_strains_percent": [3.4, -6.4], "area_angstrom2": 82.1, "formula": "H90S60Ti54Zn53", "electron_barrier_eV": 1.2, "hole_barrier_eV": 2.16, "interface_energy_J_per_m2": 0.46, "rough_electron_barriers_at_the_semiconductors_upper_and_lower_faces_from_the_field_in_its_middle_eV": [1.45, 0.95], "k_mesh": [4, 4, 1], "largest_force_eV_per_angstrom": 0.057, "relaxation_settled": true, "thickest_mixed_layer_angstrom": 0.0, "contact_atoms": 144, "contact_atoms_over_3.6_angstrom_from_the_semiconductors": 88, "structure_from_the_learned_potential": {"lattice_angstrom": [[7.62, 5.388, 0.0], [-7.62, 5.388, 0.0], [-3.259, -1.816, 40.386]], "species": ["Ti", "Ti", "Ti", "Ti", "Ti", "Ti", "Ti", "Ti", "Ti", "H", "H", "H", "H", "H", "H", "H", "H", "H", "H", "H", "H", "H", "H", "H", "H", "H", "H", "Ti", "Ti", "Ti", "Ti", "Ti", "Ti", "Ti", "Ti", "Ti", "S", "S", "S", "S", "S", "S", "Zn", "Zn", "Zn", "S", "Zn", "S", "S", "Zn", "S", "Zn", "Zn", "Zn", "S", "Zn", "Zn", "S", "Zn", "S", "S", "S", "S", "S", "S", "Zn", "Zn", "Zn", "Zn", "S", "S", "S", "S", "Zn", "Zn", "Zn", "Zn", "S", "S", "S", "S", "Zn", "Zn", "Zn", "Zn", "S", "S", "S", "S", "Zn", "Zn", "Zn", "Zn", "S", "S", "S", "S", "Zn", "Zn", "Zn", "Zn", "S", "S", "S", "S", "Zn", "Zn", "Zn", "Zn", "S", "S", "S", "S", "Zn", "Zn", "Zn", "Zn", "S", "S", "S", "S", "Zn", "Zn", "Zn", "Zn", "Zn", "Zn", "S", "Zn", "S", "Zn", "S", "S", "S", "S", "Zn", "S", "Zn", "Zn", "Zn", "S", "Zn", "Zn", "S", "S", "S", "S", "S", "S", "Ti", "Ti", "Ti", "Ti", "Ti", "Ti", "Ti", "Ti", "Ti", "H", "H", "H", "H", "H", "H", "H", "H", "H", "H", "H", "H", "H", "H", "H", "H", "H", "H", "Ti", "Ti", "Ti", "Ti", "Ti", "Ti", "Ti", "Ti", "Ti", "H", "H", "H", "H", "H", "H", "H", "H", "H", "H", "H", "H", "H", "H", "H", "H", "H", "H", "Ti", "Ti", "Ti", "Ti", "Ti", "Ti", "Ti", "Ti", "Ti", "H", "H", "H", "H", "H", "H", "H", "H", "H", "H", "H", "H", "H", "H", "H", "H", "H", "H", "Ti", "Ti", "Ti", "Ti", "Ti", "Ti", "Ti", "Ti", "Ti", "H", "H", "H", "H", "H", "H", "H", "H", "H", "H", "H", "H", "H", "H", "H", "H", "H", "H"], "cartesian_positions_angstrom": [[-0.939, 3.463, -15.822], [0.735, 5.847, -15.804], [-1.795, 7.625, -15.807], [-0.093, 10.031, -15.803], [1.63, 1.688, -15.792], [-3.489, 5.247, -15.79], [4.988, 6.432, -15.787], [3.31, 4.053, -15.78], [2.427, 8.222, -15.778], [2.026, 4.955, -14.663], [0.363, 2.619, -14.668], [3.701, 7.314, -14.659], [6.257, 5.518, -14.642], [-2.217, 4.346, -14.642], [1.15, 9.116, -14.635], [-0.541, 6.702, -14.626], [-3.056, 8.561, -14.625], [-4.732, 6.16, -14.626], [-6.835, 5.85, -14.616], [-1.787, 2.259, -14.601], [-0.934, 8.845, -14.584], [-4.353, 4.046, -14.581], [1.572, 7.027, -14.549], [-0.113, 4.65, -14.554], [-2.66, 6.411, -14.554], [4.17, 5.216, -14.531], [2.476, 2.893, -14.516], [-0.473, 1.348, -13.533], [-3.099, 3.156, -13.472], [-5.631, 4.934, -13.472], [2.881, 6.103, -13.43], [0.304, 7.964, -13.404], [1.208, 3.83, -13.41], [-3.897, 7.363, -13.396], [5.459, 4.36, -13.368], [-1.418, 5.465, -13.332], [-1.801, 7.616, -12.292], [0.714, 5.87, -12.126], [-0.935, 3.267, -12.089], [-3.723, 5.091, -11.972], [0.011, 10.182, -11.974], [3.426, 4.231, -11.881], [4.959, 6.747, -11.652], [1.628, 1.838, -11.61], [2.63, 7.956, -11.547], [-1.871, 6.846, -9.441], [-0.022, 10.668, -9.525], [5.629, 6.484, -9.474], [2.065, 6.931, -9.448], [-3.702, 5.537, -9.5], [-5.759, 6.665, -9.44], [3.659, 5.228, -9.466], [0.084, 5.741, -9.531], [-1.902, 2.699, -7.71], [-0.001, 4.09, -7.795], [-1.898, 8.048, -7.531], [1.832, 2.698, -7.567], [-3.764, 4.089, -7.675], [1.966, 8.153, -7.493], [0.008, 9.398, -7.604], [3.765, 3.96, -7.581], [1.902, 6.711, -5.698], [-1.889, 6.705, -5.665], [-1.904, 1.379, -5.766], [1.893, 1.33, -5.708], [-3.796, 5.387, -5.71], [-0.018, 0.002, -5.705], [-0.002, 5.339, -5.758], [3.82, 5.391, -5.71], [-3.81, 4.041, -3.81], [0.0, 9.429, -3.81], [0.0, 4.041, -3.81], [3.81, 4.041, -3.81], [-1.905, 8.082, -3.81], [1.905, 2.694, -3.81], [1.905, 8.082, -3.81], [-1.905, 2.694, -3.81], [-1.905, 6.735, -1.905], [1.905, 1.347, -1.905], [1.905, 6.735, -1.905], [-1.905, 1.347, -1.905], [0.0, 0.0, -1.905], [3.81, 5.388, -1.905], [-3.81, 5.388, -1.905], [0.0, 5.388, -1.905], [0.0, 9.429, 0.0], [3.81, 4.041, 0.0], [-3.81, 4.041, 0.0], [0.0, 4.041, 0.0], [1.905, 2.694, 0.0], [-1.905, 2.694, 0.0], [-1.905, 8.082, 0.0], [1.905, 8.082, 0.0], [1.905, 1.347, 1.905], [-1.905, 1.347, 1.905], [-1.905, 6.735, 1.905], [1.905, 6.735, 1.905], [3.81, 5.388, 1.905], [0.0, 5.388, 1.905], [-7.62, 5.388, 1.905], [-3.81, 5.388, 1.905], [3.81, 4.041, 3.81], [0.0, 4.041, 3.81], [0.0, 9.429, 3.81], [-3.81, 4.041, 3.81], [-1.905, 2.694, 3.81], [1.905, 8.082, 3.81], [1.905, 2.694, 3.81], [-1.905, 8.082, 3.81], [-1.914, 1.343, 5.711], [1.912, 6.736, 5.714], [1.906, 1.344, 5.728], [-1.908, 6.739, 5.737], [-0.001, 5.399, 5.695], [-3.809, 5.383, 5.725], [3.811, 5.382, 5.71], [-0.003, 0.006, 5.697], [-0.02, 4.014, 7.562], [0.005, 9.42, 7.595], [3.818, 4.033, 7.614], [-3.811, 4.063, 7.667], [1.913, 8.08, 7.62], [-1.925, 2.681, 7.62], [1.916, 2.698, 7.635], [-1.913, 8.061, 7.666], [0.07, 10.871, 9.398], [-0.083, 5.316, 9.476], [1.843, 6.625, 9.456], [3.803, 5.336, 9.544], [5.712, 6.685, 9.505], [-3.817, 5.399, 9.605], [-5.656, 6.802, 9.608], [-1.916, 6.782, 9.66], [0.132, 9.562, 11.309], [-0.059, 3.996, 11.32], [-1.919, 8.47, 11.298], [-3.888, 3.786, 11.356], [1.78, 7.898, 11.32], [1.962, 2.965, 11.382], [-1.87, 2.634, 11.392], [3.817, 4.272, 11.572], [-6.965, 5.237, 13.378], [-4.62, 4.053, 13.498], [1.652, 6.909, 13.721], [-2.1, 1.754, 13.822], [2.074, 2.5, 13.925], [-3.025, 6.012, 13.997], [-1.305, 8.632, 14.009], [-0.389, 4.418, 14.168], [-0.824, 6.504, 15.216], [1.719, 4.668, 15.232], [-0.009, 2.27, 15.252], [-3.412, 8.144, 15.25], [0.923, 8.778, 15.288], [3.507, 7.077, 15.284], [-2.46, 4.013, 15.329], [-5.101, 5.855, 15.331], [5.977, 5.243, 15.344], [2.961, 3.718, 16.357], [0.464, 5.57, 16.412], [1.254, 1.382, 16.42], [2.187, 7.919, 16.414], [-2.113, 7.301, 16.43], [4.694, 6.117, 16.418], [-3.77, 4.942, 16.445], [2.587, 5.855, 16.427], [-0.369, 9.694, 16.441], [-1.218, 3.123, 16.477], [5.08, 3.988, 16.472], [0.034, 7.616, 16.485], [-0.798, 1.066, 16.489], [0.882, 3.458, 16.493], [-5.905, 4.61, 16.51], [-1.662, 5.284, 16.531], [-3.324, 2.848, 16.521], [-4.213, 7.017, 16.533], [3.822, 4.908, 17.587], [1.318, 6.725, 17.623], [-7.164, 5.533, 17.637], [-4.616, 3.743, 17.654], [2.131, 2.554, 17.654], [-1.251, 8.51, 17.664], [-2.077, 1.929, 17.667], [-0.384, 4.36, 17.68], [-2.934, 6.129, 17.696], [-5.899, 4.629, 18.755], [-4.221, 7.031, 18.771], [5.092, 4.03, 18.745], [-3.352, 2.831, 18.763], [-1.661, 5.23, 18.787], [0.041, 7.612, 18.752], [-0.806, 1.031, 18.762], [0.873, 3.439, 18.77], [2.578, 5.818, 18.734], [2.155, 7.919, 18.84], [-3.784, 4.923, 18.872], [-2.086, 7.324, 18.873], [4.674, 6.096, 18.825], [-1.234, 3.138, 18.858], [0.471, 5.552, 18.854], [-0.387, 9.715, 18.839], [1.296, 1.34, 18.848], [2.996, 3.739, 18.839], [-2.51, 4.028, 19.974], [-0.809, 6.43, 19.972], [0.882, 8.815, 19.952], [0.033, 2.237, 19.965], [1.731, 4.637, 19.958], [3.418, 7.013, 19.95], [-5.061, 5.828, 19.967], [-3.366, 8.229, 19.964], [5.954, 5.222, 19.951], [-3.786, 4.924, 21.083], [-2.088, 7.324, 21.083], [-0.391, 9.712, 21.075], [-1.234, 3.131, 21.082], [0.457, 5.521, 21.082], [2.146, 7.907, 21.075], [1.297, 1.337, 21.084], [2.992, 3.734, 21.085], [4.692, 6.122, 21.076], [-3.358, 2.82, 21.16], [-1.658, 5.226, 21.166], [0.037, 7.623, 21.166], [-0.814, 1.03, 21.155], [0.884, 3.434, 21.162], [2.576, 5.824, 21.165], [-5.901, 4.62, 21.16], [-4.204, 7.022, 21.164], [5.115, 4.028, 21.163], [-0.388, 4.327, 22.289], [1.296, 6.718, 22.286], [-4.634, 3.724, 22.275], [2.148, 2.534, 22.284], [3.849, 4.93, 22.284], [-2.076, 1.937, 22.28], [-2.934, 6.124, 22.28], [-1.235, 8.521, 22.286], [-7.166, 5.526, 22.281], [-1.666, 5.219, 23.392], [0.022, 7.605, 23.403], [-5.902, 4.614, 23.389], [0.882, 3.425, 23.395], [2.569, 5.814, 23.392], [-3.353, 2.835, 23.376], [-4.205, 7.013, 23.392], [5.128, 4.044, 23.403], [-0.797, 1.053, 23.391], [-1.232, 3.128, 23.489], [0.454, 5.519, 23.495], [2.137, 7.92, 23.477], [1.304, 1.331, 23.48], [3.001, 3.727, 23.479], [4.702, 6.127, 23.479], [-3.786, 4.921, 23.47], [-2.082, 7.314, 23.482], [-0.387, 9.717, 23.484]]}, "structure_relaxed_in_r2scan": {"lattice_angstrom": [[7.62, 5.388, 0.0], [-7.62, 5.388, 0.0], [-3.261, -1.813, 40.382]], "species": ["Ti", "Ti", "Ti", "Ti", "Ti", "Ti", "Ti", "Ti", "Ti", "H", "H", "H", "H", "H", "H", "H", "H", "H", "H", "H", "H", "H", "H", "H", "H", "H", "H", "Ti", "Ti", "Ti", "Ti", "Ti", "Ti", "Ti", "Ti", "Ti", "S", "S", "S", "S", "S", "S", "Zn", "Zn", "Zn", "S", "Zn", "S", "S", "Zn", "S", "Zn", "Zn", "Zn", "S", "Zn", "Zn", "S", "Zn", "S", "S", "S", "S", "S", "S", "Zn", "Zn", "Zn", "Zn", "S", "S", "S", "S", "Zn", "Zn", "Zn", "Zn", "S", "S", "S", "S", "Zn", "Zn", "Zn", "Zn", "S", "S", "S", "S", "Zn", "Zn", "Zn", "Zn", "S", "S", "S", "S", "Zn", "Zn", "Zn", "Zn", "S", "S", "S", "S", "Zn", "Zn", "Zn", "Zn", "S", "S", "S", "S", "Zn", "Zn", "Zn", "Zn", "S", "S", "S", "S", "Zn", "Zn", "Zn", "Zn", "Zn", "Zn", "S", "Zn", "S", "Zn", "S", "S", "S", "S", "Zn", "S", "Zn", "Zn", "Zn", "S", "Zn", "Zn", "S", "S", "S", "S", "S", "S", "Ti", "Ti", "Ti", "Ti", "Ti", "Ti", "Ti", "Ti", "Ti", "H", "H", "H", "H", "H", "H", "H", "H", "H", "H", "H", "H", "H", "H", "H", "H", "H", "H", "Ti", "Ti", "Ti", "Ti", "Ti", "Ti", "Ti", "Ti", "Ti", "H", "H", "H", "H", "H", "H", "H", "H", "H", "H", "H", "H", "H", "H", "H", "H", "H", "H", "Ti", "Ti", "Ti", "Ti", "Ti", "Ti", "Ti", "Ti", "Ti", "H", "H", "H", "H", "H", "H", "H", "H", "H", "H", "H", "H", "H", "H", "H", "H", "H", "H", "Ti", "Ti", "Ti", "Ti", "Ti", "Ti", "Ti", "Ti", "Ti", "H", "H", "H", "H", "H", "H", "H", "H", "H", "H", "H", "H", "H", "H", "H", "H", "H", "H"], "cartesian_positions_angstrom": [[-0.943, 3.471, -15.809], [0.732, 5.846, -15.759], [-1.791, 7.629, -15.761], [-0.103, 10.03, -15.801], [1.612, 1.676, -15.762], [-3.478, 5.253, -15.781], [4.995, 6.446, -15.773], [3.308, 4.056, -15.746], [2.43, 8.227, -15.769], [2.032, 4.954, -14.637], [0.353, 2.61, -14.634], [3.702, 7.324, -14.634], [6.265, 5.527, -14.635], [-2.215, 4.354, -14.64], [1.148, 9.132, -14.637], [-0.532, 6.718, -14.595], [-3.069, 8.565, -14.592], [-4.744, 6.142, -14.616], [-6.835, 5.84, -14.581], [-1.779, 2.267, -14.568], [-0.936, 8.866, -14.559], [-4.36, 4.054, -14.566], [1.571, 7.046, -14.521], [-0.134, 4.657, -14.535], [-2.655, 6.397, -14.539], [4.172, 5.229, -14.509], [2.467, 2.884, -14.485], [-0.463, 1.335, -13.502], [-3.108, 3.175, -13.459], [-5.629, 4.924, -13.444], [2.88, 6.109, -13.412], [0.292, 8.008, -13.38], [1.176, 3.851, -13.382], [-3.888, 7.311, -13.394], [5.469, 4.364, -13.352], [-1.43, 5.471, -13.311], [-1.817, 7.617, -12.275], [0.713, 5.893, -12.115], [-0.953, 3.284, -12.078], [-3.702, 5.088, -11.949], [-0.013, 10.161, -11.966], [3.399, 4.219, -11.886], [4.975, 6.738, -11.686], [1.643, 1.846, -11.65], [2.632, 7.977, -11.545], [-1.876, 6.829, -9.402], [-0.03, 10.648, -9.545], [5.628, 6.474, -9.493], [2.071, 6.942, -9.446], [-3.709, 5.521, -9.506], [-5.765, 6.651, -9.465], [3.654, 5.214, -9.492], [0.092, 5.764, -9.528], [-1.9, 2.687, -7.728], [0.006, 4.075, -7.797], [-1.895, 8.048, -7.517], [1.838, 2.681, -7.593], [-3.761, 4.077, -7.661], [1.966, 8.149, -7.492], [0.011, 9.397, -7.596], [3.767, 3.957, -7.582], [1.901, 6.707, -5.692], [-1.884, 6.698, -5.648], [-1.904, 1.376, -5.763], [1.897, 1.331, -5.709], [-3.794, 5.388, -5.718], [-0.018, 0.006, -5.712], [-0.0, 5.328, -5.775], [3.822, 5.39, -5.72], [-3.81, 4.041, -3.81], [0.0, 9.429, -3.81], [0.0, 4.041, -3.81], [3.81, 4.041, -3.81], [-1.905, 8.082, -3.81], [1.905, 2.694, -3.81], [1.905, 8.082, -3.81], [-1.905, 2.694, -3.81], [-1.905, 6.735, -1.905], [1.905, 1.347, -1.905], [1.905, 6.735, -1.905], [-1.905, 1.347, -1.905], [0.0, 0.0, -1.905], [3.81, 5.388, -1.905], [-3.81, 5.388, -1.905], [0.0, 5.388, -1.905], [0.0, 9.429, 0.0], [3.81, 4.041, 0.0], [-3.81, 4.041, 0.0], [0.0, 4.041, 0.0], [1.905, 2.694, 0.0], [-1.905, 2.694, 0.0], [-1.905, 8.082, 0.0], [1.905, 8.082, 0.0], [1.905, 1.347, 1.905], [-1.905, 1.347, 1.905], [-1.905, 6.735, 1.905], [1.905, 6.735, 1.905], [3.81, 5.388, 1.905], [0.0, 5.388, 1.905], [-7.62, 5.388, 1.905], [-3.81, 5.388, 1.905], [3.81, 4.041, 3.81], [0.0, 4.041, 3.81], [0.0, 9.429, 3.81], [-3.81, 4.041, 3.81], [-1.905, 2.694, 3.81], [1.905, 8.082, 3.81], [1.905, 2.694, 3.81], [-1.905, 8.082, 3.81], [-1.909, 1.344, 5.708], [1.917, 6.741, 5.712], [1.91, 1.34, 5.722], [-1.902, 6.739, 5.736], [0.006, 5.401, 5.7], [-3.803, 5.378, 5.739], [3.814, 5.384, 5.715], [-0.001, 0.002, 5.71], [-0.004, 4.01, 7.547], [0.012, 9.42, 7.602], [3.828, 4.023, 7.598], [-3.797, 4.058, 7.672], [1.922, 8.086, 7.628], [-1.91, 2.685, 7.626], [1.925, 2.69, 7.639], [-1.9, 8.053, 7.679], [0.088, 10.869, 9.415], [-0.065, 5.309, 9.468], [1.862, 6.622, 9.446], [3.828, 5.34, 9.516], [5.733, 6.688, 9.498], [-3.799, 5.38, 9.631], [-5.631, 6.79, 9.601], [-1.899, 6.768, 9.662], [0.153, 9.548, 11.314], [-0.034, 3.965, 11.282], [-1.884, 8.455, 11.311], [-3.868, 3.783, 11.391], [1.813, 7.872, 11.341], [2.0, 2.99, 11.363], [-1.861, 2.621, 11.421], [3.859, 4.278, 11.531], [-6.98, 5.193, 13.385], [-4.61, 4.001, 13.561], [1.706, 6.884, 13.701], [-2.066, 1.78, 13.844], [2.097, 2.585, 13.926], [-3.088, 6.003, 14.005], [-1.322, 8.59, 14.0], [-0.403, 4.473, 14.145], [-0.895, 6.494, 15.254], [1.719, 4.716, 15.229], [-0.017, 2.297, 15.233], [-3.429, 8.163, 15.258], [0.911, 8.72, 15.296], [3.526, 7.06, 15.29], [-2.448, 3.99, 15.315], [-5.174, 5.879, 15.305], [5.972, 5.227, 15.332], [2.949, 3.741, 16.362], [0.45, 5.587, 16.401], [1.227, 1.394, 16.412], [2.203, 7.902, 16.401], [-2.144, 7.328, 16.436], [4.721, 6.131, 16.416], [-3.798, 4.94, 16.416], [2.586, 5.865, 16.441], [-0.383, 9.685, 16.414], [-1.222, 3.126, 16.461], [5.091, 3.994, 16.468], [0.007, 7.602, 16.508], [-0.807, 1.066, 16.477], [0.881, 3.482, 16.472], [-5.926, 4.603, 16.483], [-1.69, 5.274, 16.526], [-3.316, 2.839, 16.523], [-4.248, 7.028, 16.516], [3.834, 4.926, 17.579], [1.307, 6.717, 17.62], [-7.176, 5.523, 17.631], [-4.621, 3.745, 17.638], [2.117, 2.564, 17.639], [-1.255, 8.523, 17.669], [-2.065, 1.935, 17.672], [-0.397, 4.363, 17.655], [-2.963, 6.132, 17.664], [-5.904, 4.63, 18.751], [-4.233, 7.037, 18.762], [5.088, 4.042, 18.75], [-3.353, 2.839, 18.759], [-1.674, 5.24, 18.769], [0.034, 7.621, 18.749], [-0.804, 1.036, 18.764], [0.864, 3.45, 18.759], [2.584, 5.827, 18.734], [2.153, 7.922, 18.833], [-3.793, 4.93, 18.86], [-2.101, 7.326, 18.86], [4.68, 6.111, 18.829], [-1.233, 3.151, 18.858], [0.455, 5.546, 18.849], [-0.389, 9.719, 18.845], [1.287, 1.341, 18.839], [2.992, 3.75, 18.828], [-2.511, 4.039, 19.979], [-0.82, 6.43, 19.971], [0.88, 8.816, 19.961], [0.036, 2.244, 19.974], [1.725, 4.642, 19.954], [3.423, 7.023, 19.955], [-5.066, 5.828, 19.969], [-3.372, 8.232, 19.962], [5.957, 5.228, 19.966], [-3.787, 4.933, 21.082], [-2.097, 7.326, 21.085], [-0.391, 9.719, 21.084], [-1.234, 3.142, 21.088], [0.452, 5.529, 21.08], [2.151, 7.921, 21.077], [1.297, 1.341, 21.088], [2.986, 3.739, 21.081], [4.693, 6.132, 21.081], [-3.355, 2.832, 21.17], [-1.664, 5.232, 21.177], [0.029, 7.627, 21.17], [-0.812, 1.04, 21.169], [0.88, 3.444, 21.17], [2.574, 5.832, 21.164], [-5.903, 4.629, 21.172], [-4.21, 7.025, 21.169], [5.11, 4.032, 21.165], [-0.388, 4.337, 22.296], [1.297, 6.725, 22.28], [-4.626, 3.736, 22.284], [2.142, 2.537, 22.288], [3.845, 4.935, 22.276], [-2.074, 1.942, 22.291], [-2.942, 6.12, 22.288], [-1.243, 8.52, 22.287], [-7.166, 5.534, 22.296], [-1.671, 5.221, 23.411], [0.024, 7.617, 23.41], [-5.894, 4.634, 23.404], [0.881, 3.436, 23.417], [2.57, 5.828, 23.397], [-3.348, 2.846, 23.395], [-4.214, 7.014, 23.405], [5.12, 4.046, 23.409], [-0.806, 1.054, 23.417], [-1.234, 3.14, 23.51], [0.454, 5.53, 23.499], [2.137, 7.926, 23.483], [1.307, 1.339, 23.506], [2.994, 3.737, 23.487], [4.698, 6.132, 23.488], [-3.789, 4.929, 23.5], [-2.087, 7.319, 23.492], [-0.398, 9.723, 23.497]]}}, {"contact_face": "(100)", "contact_strains_percent": [5.4, -2.6], "area_angstrom2": 41.1, "formula": "H44S27Ti24Zn22", "electron_barrier_eV": 1.0, "hole_barrier_eV": 2.35, "interface_energy_J_per_m2": 0.72, "rough_electron_barriers_at_the_semiconductors_upper_and_lower_faces_from_the_field_in_its_middle_eV": [1.28, 0.73], "k_mesh": [6, 4, 1], "largest_force_eV_per_angstrom": 0.08, "relaxation_settled": true, "thickest_mixed_layer_angstrom": 1.1, "contact_atoms": 68, "contact_atoms_over_3.6_angstrom_from_the_semiconductors": 40, "structure_from_the_learned_potential": {"lattice_angstrom": [[0.0, 5.388, 0.0], [-7.62, 0.0, 0.0], [1.677, 1.237, 36.271]], "species": ["H", "H", "H", "H", "H", "Ti", "Ti", "H", "Ti", "H", "H", "Ti", "H", "H", "H", "Ti", "H", "Ti", "Ti", "H", "Ti", "H", "S", "S", "S", "S", "Zn", "Zn", "Zn", "Zn", "S", "S", "S", "S", "Zn", "Zn", "S", "S", "Zn", "Zn", "S", "S", "Zn", "Zn", "S", "S", "Zn", "Zn", "S", "S", "Zn", "Zn", "S", "S", "Zn", "Zn", "S", "S", "Zn", "Zn", "S", "S", "Zn", "Zn", "Zn", "Zn", "S", "S", "S", "S", "Ti", "Ti", "H", "H", "S", "Ti", "H", "H", "H", "Ti", "H", "H", "H", "Ti", "Ti", "H", "H", "H", "H", "Ti", "Ti", "H", "Ti", "H", "H", "Ti", "H", "H", "H", "Ti", "Ti", "Ti", "H", "H", "H", "H", "H", "H", "Ti", "Ti", "Ti", "H", "H", "H", "H", "H", "H"], "cartesian_positions_angstrom": [[-7.312, 5.107, -15.023], [-3.481, 5.033, -14.946], [-0.902, 1.486, -14.964], [-6.03, 3.313, -14.972], [-2.202, 3.298, -14.931], [-6.637, 1.512, -14.949], [-1.602, 5.107, -14.911], [-4.717, 1.422, -14.902], [-4.085, 3.216, -14.881], [-4.864, 4.166, -13.459], [-7.253, 2.502, -13.435], [-6.704, 4.294, -13.468], [-3.344, 2.306, -13.352], [-2.15, 0.755, -13.346], [-1.041, 4.223, -13.347], [-4.033, 0.515, -13.328], [-5.964, 0.646, -13.332], [-1.719, 2.626, -12.13], [-6.182, 1.964, -12.012], [-0.317, 1.361, -11.935], [-1.495, 5.32, -11.871], [-4.48, 1.342, -11.822], [-3.504, 4.188, -11.377], [-7.362, 3.896, -11.127], [-1.884, 1.426, -9.748], [-5.701, 1.391, -9.556], [-3.804, 5.452, -9.467], [-7.572, 5.5, -9.307], [-1.908, 2.7, -7.68], [-5.709, 2.726, -7.648], [-3.79, 4.054, -7.624], [-0.014, 4.044, -7.562], [-5.705, 1.363, -5.744], [-1.909, 1.366, -5.764], [-3.804, 0.004, -5.7], [0.001, 0.03, -5.67], [-3.81, 4.041, -3.81], [0.0, 4.041, -3.81], [-1.905, 2.694, -3.81], [-5.715, 2.694, -3.81], [-1.905, 1.347, -1.905], [-5.715, 1.347, -1.905], [0.0, 0.0, -1.905], [-3.81, 0.0, -1.905], [0.0, 4.041, 0.0], [-3.81, 4.041, 0.0], [-5.715, 2.694, 0.0], [-1.905, 2.694, 0.0], [-5.715, 1.347, 1.905], [-1.905, 1.347, 1.905], [-3.81, 0.0, 1.905], [0.0, 0.0, 1.905], [-3.81, 4.041, 3.81], [0.0, 4.041, 3.81], [-1.905, 2.694, 3.81], [-5.715, 2.694, 3.81], [-1.903, 1.356, 5.734], [-5.714, 1.356, 5.732], [0.001, 0.01, 5.701], [-3.808, 0.008, 5.707], [-3.802, 4.027, 7.601], [-0.006, 4.048, 7.601], [-5.724, 2.701, 7.649], [-1.894, 2.685, 7.66], [-3.827, 5.406, 9.451], [-7.592, 5.418, 9.489], [-5.702, 1.373, 9.572], [-1.914, 1.338, 9.603], [0.003, 3.771, 11.129], [-3.887, 4.02, 11.342], [-2.002, 2.534, 11.787], [-5.597, 2.322, 11.892], [-5.65, 0.533, 11.954], [-3.797, 1.335, 12.002], [-0.256, 1.299, 12.878], [-4.611, 5.405, 13.308], [-5.697, 3.681, 13.427], [-1.826, 3.604, 13.45], [-4.682, 1.869, 13.466], [-7.626, 3.646, 13.536], [-2.884, 0.146, 13.662], [-5.589, 0.861, 14.983], [-4.318, 4.522, 15.01], [-4.996, 2.734, 15.052], [-2.422, 4.482, 15.079], [-6.92, 2.743, 15.088], [-3.103, 2.707, 15.082], [-0.505, 4.534, 15.111], [-1.756, 0.887, 15.165], [-7.51, 0.932, 15.195], [-4.968, 5.411, 16.589], [-4.362, 1.822, 16.616], [-2.462, 1.812, 16.625], [-3.071, 5.39, 16.639], [-5.614, 3.614, 16.64], [-7.525, 3.61, 16.676], [-1.803, 3.597, 16.676], [-0.549, 1.819, 16.699], [-6.866, 5.391, 16.699], [-7.522, 0.918, 18.248], [-4.981, 2.709, 18.197], [-2.444, 4.504, 18.224], [-0.54, 4.511, 18.235], [-5.611, 0.909, 18.178], [-3.08, 2.704, 18.216], [-6.886, 2.711, 18.235], [-4.346, 4.506, 18.175], [-1.81, 0.914, 18.216], [-7.518, 3.625, 19.811], [-4.978, 5.405, 19.735], [-2.438, 1.804, 19.785], [-0.542, 1.825, 19.784], [-5.606, 3.618, 19.753], [-3.069, 5.384, 19.795], [-6.883, 5.425, 19.798], [-4.343, 1.814, 19.759], [-1.804, 3.597, 19.784]]}, "structure_relaxed_in_r2scan": {"lattice_angstrom": [[0.0, 5.388, 0.0], [-7.62, 0.0, 0.0], [1.622, 1.33, 36.325]], "species": ["H", "H", "H", "H", "H", "Ti", "Ti", "H", "Ti", "H", "H", "Ti", "H", "H", "H", "Ti", "H", "Ti", "Ti", "H", "Ti", "H", "S", "S", "S", "S", "Zn", "Zn", "Zn", "Zn", "S", "S", "S", "S", "Zn", "Zn", "S", "S", "Zn", "Zn", "S", "S", "Zn", "Zn", "S", "S", "Zn", "Zn", "S", "S", "Zn", "Zn", "S", "S", "Zn", "Zn", "S", "S", "Zn", "Zn", "S", "S", "Zn", "Zn", "Zn", "Zn", "S", "S", "S", "S", "Ti", "Ti", "H", "H", "S", "Ti", "H", "H", "H", "Ti", "H", "H", "H", "Ti", "Ti", "H", "H", "H", "H", "Ti", "Ti", "H", "Ti", "H", "H", "Ti", "H", "H", "H", "Ti", "Ti", "Ti", "H", "H", "H", "H", "H", "H", "Ti", "Ti", "Ti", "H", "H", "H", "H", "H", "H"], "cartesian_positions_angstrom": [[-7.282, 5.045, -15.036], [-3.442, 4.982, -14.934], [-0.893, 1.414, -14.999], [-5.999, 3.256, -14.982], [-2.178, 3.221, -14.97], [-6.625, 1.452, -14.93], [-1.572, 5.029, -14.915], [-4.69, 1.386, -14.934], [-4.066, 3.178, -14.875], [-4.808, 4.157, -13.47], [-7.255, 2.473, -13.469], [-6.655, 4.255, -13.484], [-3.364, 2.321, -13.344], [-2.148, 0.76, -13.421], [-1.022, 4.198, -13.348], [-4.01, 0.509, -13.32], [-5.968, 0.61, -13.31], [-1.791, 2.712, -12.197], [-6.262, 1.94, -12.014], [-0.406, 1.447, -11.894], [-1.482, 5.38, -11.931], [-4.54, 1.41, -11.883], [-3.496, 4.268, -11.373], [-7.362, 3.922, -11.158], [-1.894, 1.467, -9.716], [-5.706, 1.387, -9.537], [-3.796, 5.473, -9.436], [-7.591, 5.507, -9.327], [-1.906, 2.714, -7.667], [-5.714, 2.73, -7.649], [-3.797, 4.056, -7.602], [-0.015, 4.053, -7.56], [-5.71, 1.366, -5.731], [-1.908, 1.364, -5.75], [-3.81, 0.011, -5.696], [0.001, 0.032, -5.674], [-3.81, 4.041, -3.81], [0.0, 4.041, -3.81], [-1.905, 2.694, -3.81], [-5.715, 2.694, -3.81], [-1.905, 1.347, -1.905], [-5.715, 1.347, -1.905], [0.0, 0.0, -1.905], [-3.81, 0.0, -1.905], [0.0, 4.041, 0.0], [-3.81, 4.041, 0.0], [-5.715, 2.694, 0.0], [-1.905, 2.694, 0.0], [-5.715, 1.347, 1.905], [-1.905, 1.347, 1.905], [-3.81, 0.0, 1.905], [0.0, 0.0, 1.905], [-3.81, 4.041, 3.81], [0.0, 4.041, 3.81], [-1.905, 2.694, 3.81], [-5.715, 2.694, 3.81], [-1.903, 1.351, 5.721], [-5.716, 1.354, 5.726], [0.002, 0.008, 5.705], [-3.81, 0.012, 5.705], [-3.805, 4.022, 7.578], [-0.002, 4.045, 7.594], [-5.721, 2.7, 7.656], [-1.896, 2.691, 7.646], [-3.836, 5.381, 9.449], [-7.596, 5.444, 9.469], [-5.696, 1.368, 9.571], [-1.925, 1.341, 9.57], [0.03, 3.797, 11.124], [-3.892, 4.002, 11.335], [-1.948, 2.587, 11.744], [-5.602, 2.318, 11.945], [-5.662, 0.554, 12.052], [-3.813, 1.31, 12.034], [-0.302, 1.28, 12.854], [-4.549, 5.405, 13.331], [-5.684, 3.658, 13.444], [-1.841, 3.608, 13.426], [-4.592, 1.875, 13.491], [-7.637, 3.59, 13.521], [-2.829, 0.107, 13.61], [-5.57, 0.856, 14.977], [-4.29, 4.498, 15.0], [-4.974, 2.718, 15.042], [-2.399, 4.462, 15.056], [-6.908, 2.742, 15.074], [-3.081, 2.682, 15.063], [-0.49, 4.539, 15.081], [-1.759, 0.884, 15.156], [-7.517, 0.954, 15.17], [-4.961, 5.416, 16.595], [-4.358, 1.824, 16.625], [-2.456, 1.812, 16.622], [-3.063, 5.393, 16.643], [-5.608, 3.625, 16.64], [-7.513, 3.623, 16.66], [-1.798, 3.598, 16.68], [-0.537, 1.831, 16.695], [-6.866, 5.411, 16.683], [-7.535, 0.925, 18.255], [-4.996, 2.716, 18.22], [-2.455, 4.508, 18.239], [-0.546, 4.521, 18.231], [-5.621, 0.919, 18.205], [-3.084, 2.711, 18.229], [-6.897, 2.726, 18.237], [-4.36, 4.518, 18.209], [-1.823, 0.922, 18.241], [-7.539, 3.64, 19.829], [-5.0, 5.419, 19.788], [-2.453, 1.833, 19.826], [-0.556, 1.843, 19.804], [-5.628, 3.63, 19.791], [-3.087, 5.412, 19.811], [-6.904, 5.433, 19.816], [-4.361, 1.839, 19.807], [-1.826, 3.626, 19.827]]}}, {"contact_face": "(112)", "contact_strains_percent": [1.2, -2.6], "area_angstrom2": 41.1, "formula": "H46S26Ti25Zn22", "electron_barrier_eV": 1.12, "hole_barrier_eV": 2.24, "interface_energy_J_per_m2": 0.7, "k_mesh": [6, 4, 1], "largest_force_eV_per_angstrom": 0.119, "relaxation_settled": true, "thickest_mixed_layer_angstrom": 0.0, "contact_atoms": 71, "contact_atoms_over_3.6_angstrom_from_the_semiconductors": 43, "structure_from_the_learned_potential": {"lattice_angstrom": [[0.0, 5.388, 0.0], [-7.62, 0.0, 0.0], [0.231, 2.206, 36.372]], "species": ["H", "H", "Ti", "H", "H", "Ti", "Ti", "H", "H", "H", "Ti", "H", "H", "H", "H", "H", "Ti", "Ti", "Ti", "H", "H", "Ti", "S", "S", "S", "Zn", "S", "Zn", "Zn", "Zn", "S", "S", "S", "S", "Zn", "Zn", "S", "S", "Zn", "Zn", "S", "S", "Zn", "Zn", "S", "S", "Zn", "Zn", "S", "S", "Zn", "Zn", "S", "S", "Zn", "Zn", "S", "S", "Zn", "Zn", "S", "S", "Zn", "Zn", "Zn", "Zn", "S", "S", "S", "S", "Ti", "Ti", "H", "H", "Ti", "Ti", "H", "H", "H", "H", "Ti", "H", "H", "H", "H", "Ti", "Ti", "H", "H", "Ti", "H", "H", "Ti", "Ti", "Ti", "H", "H", "H", "H", "H", "H", "Ti", "Ti", "Ti", "H", "H", "H", "H", "H", "H", "Ti", "Ti", "Ti", "H", "H", "H", "H", "H", "H"], "cartesian_positions_angstrom": [[-4.038, 3.331, -15.033], [-1.482, 5.065, -15.052], [-3.379, 5.14, -15.037], [-0.21, 3.234, -15.028], [-5.283, 5.02, -14.985], [-5.93, 3.206, -14.985], [-0.861, 1.45, -14.978], [-2.77, 1.562, -14.967], [-6.548, 1.382, -14.922], [-4.032, 0.717, -13.564], [-0.844, 4.145, -13.539], [-2.694, 4.274, -13.514], [-1.578, 2.406, -13.475], [-0.311, 0.536, -13.373], [-6.572, 4.013, -13.374], [-5.369, 2.258, -13.348], [-3.475, 2.543, -13.384], [-5.856, 0.411, -13.331], [-1.148, 1.538, -11.904], [-2.977, 1.654, -11.909], [-6.86, 1.124, -11.873], [-6.199, 2.824, -11.766], [-4.451, 4.329, -11.608], [-0.629, 3.861, -11.166], [-5.76, 1.488, -9.565], [-3.902, 5.42, -9.6], [-1.908, 1.247, -9.538], [-7.57, 5.409, -9.335], [-1.921, 2.703, -7.68], [-5.688, 2.691, -7.592], [-3.817, 4.064, -7.687], [-7.608, 4.007, -7.548], [-5.701, 1.336, -5.71], [-1.917, 1.367, -5.747], [-3.796, -0.02, -5.732], [-0.012, 0.025, -5.683], [-3.81, 4.041, -3.81], [0.0, 4.041, -3.81], [-1.905, 2.694, -3.81], [-5.715, 2.694, -3.81], [-1.905, 1.347, -1.905], [-5.715, 1.347, -1.905], [0.0, 0.0, -1.905], [-3.81, 0.0, -1.905], [0.0, 4.041, 0.0], [-3.81, 4.041, 0.0], [-5.715, 2.694, 0.0], [-1.905, 2.694, 0.0], [-5.715, 1.347, 1.905], [-1.905, 1.347, 1.905], [-3.81, 0.0, 1.905], [0.0, 0.0, 1.905], [-3.81, 4.041, 3.81], [0.0, 4.041, 3.81], [-1.905, 2.694, 3.81], [-5.715, 2.694, 3.81], [-1.891, 1.345, 5.728], [-5.724, 1.358, 5.737], [0.008, -0.018, 5.731], [-3.812, 0.022, 5.675], [-3.803, 4.0, 7.536], [-0.002, 4.062, 7.684], [-1.878, 2.703, 7.625], [-5.736, 2.705, 7.651], [-3.731, 5.508, 9.216], [-0.036, 5.421, 9.582], [-5.685, 1.314, 9.55], [-1.91, 1.463, 9.587], [-3.431, 4.316, 11.272], [-7.27, 4.451, 11.696], [-5.343, 0.368, 11.886], [-2.942, 1.946, 11.95], [-4.895, 2.112, 11.998], [-1.118, 1.761, 12.052], [-0.572, 0.803, 13.458], [-5.816, 2.853, 13.463], [-6.281, 1.015, 13.44], [-2.487, 0.972, 13.501], [-5.084, 4.643, 13.506], [-3.763, 2.807, 13.524], [-3.183, 4.603, 13.629], [-1.34, 4.469, 13.624], [-0.03, 2.625, 13.636], [-5.107, 1.931, 15.029], [-1.273, 1.77, 15.066], [-3.176, 1.871, 15.072], [-5.726, 5.496, 15.091], [-6.374, 3.682, 15.092], [-2.563, 3.652, 15.138], [-0.66, 3.583, 15.134], [0.0, 5.39, 15.12], [-3.825, 5.479, 15.14], [-0.642, 0.936, 16.659], [-5.72, 2.766, 16.65], [-3.189, 4.558, 16.687], [-0.0, 2.729, 16.697], [-5.102, 4.569, 16.656], [-2.546, 0.964, 16.654], [-1.282, 4.528, 16.688], [-6.355, 0.964, 16.667], [-3.815, 2.757, 16.649], [-0.626, 3.647, 18.258], [-5.713, 5.457, 18.238], [-3.177, 1.874, 18.215], [-7.614, 5.441, 18.23], [-5.086, 1.873, 18.234], [-2.534, 3.666, 18.245], [-1.269, 1.852, 18.227], [-6.337, 3.647, 18.243], [-3.811, 5.466, 18.239], [-0.615, 0.963, 19.786], [-5.705, 2.758, 19.828], [-3.164, 4.592, 19.809], [-7.608, 2.76, 19.824], [-5.07, 4.557, 19.808], [-2.521, 0.995, 19.786], [-1.257, 4.556, 19.816], [-6.322, 0.95, 19.823], [-3.805, 2.795, 19.771]]}, "structure_relaxed_in_r2scan": {"lattice_angstrom": [[0.0, 5.388, 0.0], [-7.62, 0.0, 0.0], [0.207, 2.168, 36.413]], "species": ["H", "H", "Ti", "H", "H", "Ti", "Ti", "H", "H", "H", "Ti", "H", "H", "H", "H", "H", "Ti", "Ti", "Ti", "H", "H", "Ti", "S", "S", "S", "Zn", "S", "Zn", "Zn", "Zn", "S", "S", "S", "S", "Zn", "Zn", "S", "S", "Zn", "Zn", "S", "S", "Zn", "Zn", "S", "S", "Zn", "Zn", "S", "S", "Zn", "Zn", "S", "S", "Zn", "Zn", "S", "S", "Zn", "Zn", "S", "S", "Zn", "Zn", "Zn", "Zn", "S", "S", "S", "S", "Ti", "Ti", "H", "H", "Ti", "Ti", "H", "H", "H", "H", "Ti", "H", "H", "H", "H", "Ti", "Ti", "H", "H", "Ti", "H", "H", "Ti", "Ti", "Ti", "H", "H", "H", "H", "H", "H", "Ti", "Ti", "Ti", "H", "H", "H", "H", "H", "H", "Ti", "Ti", "Ti", "H", "H", "H", "H", "H", "H"], "cartesian_positions_angstrom": [[-4.044, 3.334, -15.051], [-1.482, 5.082, -15.065], [-3.384, 5.15, -15.023], [-0.215, 3.248, -15.042], [-5.285, 5.032, -15.011], [-5.926, 3.222, -14.994], [-0.864, 1.465, -14.995], [-2.771, 1.556, -15.001], [-6.553, 1.41, -14.968], [-4.018, 0.694, -13.531], [-0.872, 4.151, -13.546], [-2.721, 4.29, -13.484], [-1.577, 2.407, -13.479], [-0.339, 0.539, -13.382], [-6.585, 3.99, -13.366], [-5.361, 2.242, -13.352], [-3.487, 2.553, -13.398], [-5.839, 0.367, -13.338], [-1.173, 1.559, -11.886], [-2.977, 1.777, -11.877], [-6.871, 1.108, -11.881], [-6.185, 2.778, -11.761], [-4.491, 4.351, -11.595], [-0.612, 3.869, -11.197], [-5.754, 1.469, -9.558], [-3.896, 5.399, -9.604], [-1.902, 1.24, -9.517], [-7.559, 5.397, -9.348], [-1.918, 2.697, -7.678], [-5.684, 2.688, -7.598], [-3.811, 4.055, -7.667], [-7.607, 4.0, -7.542], [-5.703, 1.333, -5.706], [-1.915, 1.362, -5.733], [-3.796, -0.017, -5.733], [-0.012, 0.024, -5.69], [-3.81, 4.041, -3.81], [0.0, 4.041, -3.81], [-1.905, 2.694, -3.81], [-5.715, 2.694, -3.81], [-1.905, 1.347, -1.905], [-5.715, 1.347, -1.905], [0.0, 0.0, -1.905], [-3.81, 0.0, -1.905], [0.0, 4.041, 0.0], [-3.81, 4.041, 0.0], [-5.715, 2.694, 0.0], [-1.905, 2.694, 0.0], [-5.715, 1.347, 1.905], [-1.905, 1.347, 1.905], [-3.81, 0.0, 1.905], [0.0, 0.0, 1.905], [-3.81, 4.041, 3.81], [0.0, 4.041, 3.81], [-1.905, 2.694, 3.81], [-5.715, 2.694, 3.81], [-1.893, 1.35, 5.717], [-5.72, 1.365, 5.732], [0.01, -0.004, 5.725], [-3.813, 0.032, 5.679], [-3.803, 4.018, 7.538], [-0.0, 4.069, 7.653], [-1.879, 2.717, 7.617], [-5.732, 2.722, 7.655], [-3.748, 5.521, 9.235], [-0.019, 5.42, 9.573], [-5.691, 1.338, 9.536], [-1.905, 1.466, 9.557], [-3.411, 4.36, 11.31], [-7.254, 4.447, 11.667], [-5.348, 0.39, 11.912], [-2.933, 1.972, 11.897], [-4.893, 2.119, 11.991], [-1.146, 1.681, 12.031], [-0.559, 0.804, 13.469], [-5.837, 2.891, 13.472], [-6.285, 1.033, 13.446], [-2.488, 0.982, 13.481], [-5.069, 4.666, 13.498], [-3.737, 2.815, 13.51], [-3.132, 4.612, 13.636], [-1.299, 4.464, 13.587], [-0.038, 2.653, 13.602], [-5.111, 1.921, 15.055], [-1.275, 1.79, 15.078], [-3.183, 1.868, 15.053], [-5.731, 5.496, 15.097], [-6.376, 3.688, 15.104], [-2.561, 3.645, 15.145], [-0.663, 3.584, 15.109], [0.008, 5.395, 15.121], [-3.825, 5.474, 15.14], [-0.659, 0.926, 16.665], [-5.731, 2.757, 16.659], [-3.203, 4.537, 16.698], [-0.014, 2.726, 16.686], [-5.107, 4.563, 16.669], [-2.567, 0.958, 16.658], [-1.286, 4.522, 16.687], [-6.364, 0.958, 16.675], [-3.824, 2.741, 16.659], [-0.633, 3.643, 18.254], [-5.719, 5.447, 18.249], [-3.184, 1.858, 18.236], [-7.621, 5.44, 18.241], [-5.092, 1.863, 18.245], [-2.548, 3.655, 18.252], [-1.271, 1.849, 18.24], [-6.346, 3.642, 18.249], [-3.819, 5.455, 18.249], [-0.62, 0.962, 19.795], [-5.71, 2.747, 19.839], [-3.17, 4.578, 19.825], [-7.618, 2.757, 19.826], [-5.083, 4.547, 19.828], [-2.537, 0.985, 19.808], [-1.261, 4.55, 19.827], [-6.332, 0.94, 19.833], [-3.81, 2.778, 19.804]]}}, {"contact_face": "(110)", "contact_strains_percent": [-0.6, -2.6], "area_angstrom2": 82.1, "formula": "H90S59Ti53Zn51", "electron_barrier_eV": 1.51, "hole_barrier_eV": 1.85, "interface_energy_J_per_m2": 0.56, "rough_electron_barriers_at_the_semiconductors_upper_and_lower_faces_from_the_field_in_its_middle_eV": [1.36, 1.65], "k_mesh": [4, 2, 1], "largest_force_eV_per_angstrom": 0.079, "relaxation_settled": true, "thickest_mixed_layer_angstrom": 0.0, "contact_atoms": 143, "contact_atoms_over_3.6_angstrom_from_the_semiconductors": 87, "structure_from_the_learned_potential": {"lattice_angstrom": [[3.81, 5.388, 0.0], [-11.43, 5.388, 0.0], [-3.756, 0.517, 39.969]], "species": ["Ti", "Ti", "Ti", "Ti", "Ti", "Ti", "Ti", "Ti", "Ti", "H", "H", "H", "H", "H", "H", "H", "H", "H", "H", "H", "H", "H", "H", "H", "H", "H", "Ti", "Ti", "Ti", "Ti", "Ti", "Ti", "Ti", "Ti", "H", "S", "S", "S", "S", "S", "Zn", "S", "S", "S", "Zn", "S", "Zn", "Zn", "Zn", "Zn", "Zn", "Zn", "Zn", "S", "S", "S", "S", "S", "S", "S", "S", "Zn", "Zn", "Zn", "Zn", "S", "S", "S", "S", "Zn", "Zn", "Zn", "Zn", "S", "S", "S", "S", "Zn", "Zn", "Zn", "Zn", "S", "S", "S", "S", "Zn", "Zn", "Zn", "Zn", "S", "S", "S", "S", "Zn", "Zn", "Zn", "Zn", "S", "S", "S", "S", "Zn", "Zn", "Zn", "Zn", "S", "S", "S", "S", "Zn", "Zn", "Zn", "Zn", "S", "S", "S", "S", "Zn", "Zn", "Zn", "Zn", "Zn", "Zn", "Zn", "S", "S", "Zn", "S", "S", "Zn", "Zn", "S", "S", "S", "S", "Zn", "Zn", "Zn", "Zn", "S", "S", "S", "S", "S", "S", "H", "Ti", "Ti", "Ti", "Ti", "Ti", "Ti", "Ti", "Ti", "Ti", "H", "H", "H", "H", "H", "H", "H", "H", "H", "H", "H", "H", "H", "H", "H", "H", "H", "Ti", "Ti", "Ti", "Ti", "Ti", "Ti", "Ti", "Ti", "Ti", "H", "H", "H", "H", "H", "H", "H", "H", "H", "H", "H", "H", "H", "H", "H", "H", "H", "H", "Ti", "Ti", "Ti", "Ti", "Ti", "Ti", "Ti", "Ti", "Ti", "H", "H", "H", "H", "H", "H", "H", "H", "H", "H", "H", "H", "H", "H", "H", "H", "H", "H", "Ti", "Ti", "Ti", "Ti", "Ti", "Ti", "Ti", "Ti", "Ti", "H", "H", "H", "H", "H", "H", "H", "H", "H", "H", "H", "H", "H", "H", "H", "H", "H", "H"], "cartesian_positions_angstrom": [[-2.186, 7.658, -15.521], [-8.5, 6.072, -15.386], [-2.592, 4.675, -15.426], [-5.545, 5.406, -15.495], [-8.099, 9.026, -15.285], [-5.163, 8.358, -15.367], [0.387, 4.169, -15.252], [-2.995, 1.671, -15.276], [-0.06, 1.263, -15.233], [-5.713, 3.847, -14.474], [-8.68, 4.502, -14.32], [-9.935, 6.377, -14.199], [-6.955, 5.828, -14.292], [-8.26, 7.5, -14.173], [-2.728, 3.195, -14.193], [-3.684, 7.989, -14.319], [-4.111, 5.041, -14.303], [1.881, 3.94, -14.07], [-1.164, 4.414, -14.142], [-6.576, 8.703, -14.139], [-0.748, 7.245, -14.251], [0.081, 2.756, -14.056], [3.537, 5.135, -14.102], [-2.438, 6.168, -14.265], [0.568, 5.623, -13.998], [-1.544, 1.462, -13.964], [-7.117, 4.196, -13.33], [-4.334, 3.448, -13.296], [-10.105, 4.874, -13.142], [-1.379, 3.008, -12.838], [-3.961, 6.515, -13.126], [-6.846, 7.266, -12.93], [2.148, 5.348, -12.807], [-1.071, 5.837, -12.925], [-5.645, 5.904, -12.605], [-2.269, 7.893, -12.0], [-8.24, 5.542, -11.76], [-3.013, 4.627, -11.708], [0.292, 4.312, -11.509], [-7.706, 9.271, -11.5], [0.728, 1.813, -11.448], [-5.661, 6.79, -9.726], [-1.823, 6.738, -9.341], [-9.736, 6.764, -9.368], [0.065, 5.504, -9.4], [-1.834, 1.408, -9.765], [-3.746, 5.541, -9.383], [-7.729, 10.645, -9.404], [-7.648, 5.661, -9.417], [-5.672, 8.028, -7.75], [-1.899, 8.126, -7.566], [-9.616, 8.094, -7.491], [-1.885, 2.684, -7.744], [-3.79, 4.031, -7.64], [-0.013, 4.074, -7.588], [-7.63, 4.09, -7.701], [-7.644, 9.315, -7.574], [-5.698, 6.745, -5.763], [-1.919, 6.757, -5.676], [-9.534, 6.687, -5.668], [-1.9, 1.367, -5.776], [-7.598, 5.377, -5.734], [-3.796, 5.381, -5.724], [-0.023, -0.02, -5.718], [-0.014, 5.427, -5.69], [-7.62, 4.041, -3.81], [-3.81, 4.041, -3.81], [-7.62, 9.429, -3.81], [0.0, 4.041, -3.81], [-5.715, 8.082, -3.81], [-5.715, 2.694, -3.81], [-9.525, 8.082, -3.81], [-1.905, 2.694, -3.81], [-5.715, 6.735, -1.905], [-1.905, 6.735, -1.905], [-9.525, 6.735, -1.905], [-1.905, 1.347, -1.905], [-7.62, 5.388, -1.905], [-3.81, 5.388, -1.905], [0.0, 0.0, -1.905], [0.0, 5.388, -1.905], [-7.62, 4.041, 0.0], [-3.81, 4.041, 0.0], [-7.62, 9.429, 0.0], [0.0, 4.041, 0.0], [-5.715, 8.082, 0.0], [-5.715, 2.694, 0.0], [-9.525, 8.082, 0.0], [-1.905, 2.694, 0.0], [-5.715, 6.735, 1.905], [-1.905, 6.735, 1.905], [-9.525, 6.735, 1.905], [-1.905, 1.347, 1.905], [-7.62, 5.388, 1.905], [-3.81, 5.388, 1.905], [0.0, 0.0, 1.905], [0.0, 5.388, 1.905], [-7.62, 4.041, 3.81], [-3.81, 4.041, 3.81], [-7.62, 9.429, 3.81], [0.0, 4.041, 3.81], [-5.715, 8.082, 3.81], [-5.715, 2.694, 3.81], [1.905, 2.694, 3.81], [-1.905, 2.694, 3.81], [-5.721, 6.74, 5.729], [-1.896, 6.735, 5.699], [-9.533, 6.738, 5.745], [-1.897, 1.344, 5.727], [-7.63, 5.394, 5.705], [-3.806, 5.406, 5.681], [-0.003, -0.014, 5.729], [0.012, 5.386, 5.703], [-3.776, 4.036, 7.555], [0.008, 4.043, 7.605], [-7.636, 4.042, 7.62], [-7.639, 9.432, 7.672], [-1.889, 8.114, 7.564], [-5.738, 8.085, 7.637], [-1.875, 2.666, 7.652], [-9.542, 8.063, 7.674], [-3.775, 5.406, 9.417], [0.034, 5.389, 9.508], [-7.672, 5.399, 9.51], [-1.872, 6.766, 9.463], [-5.732, 6.682, 9.522], [-7.624, 10.744, 9.613], [-1.878, 1.36, 9.612], [-9.553, 6.734, 9.642], [-5.582, 3.003, 11.056], [-1.919, 2.983, 11.294], [-3.782, 4.26, 11.364], [-7.644, 3.97, 11.377], [-0.012, 4.175, 11.423], [-7.565, 9.262, 11.477], [1.761, 2.797, 11.479], [-5.632, 7.872, 11.483], [-8.101, 4.62, 13.557], [-6.983, 10.005, 13.574], [-5.078, 6.959, 13.76], [1.194, 2.01, 13.903], [-2.054, 2.807, 13.925], [-1.752, 5.903, 13.972], [-5.271, 3.552, 14.081], [1.526, 5.221, 14.092], [-7.502, 8.302, 14.339], [-0.372, 4.096, 15.146], [0.013, 7.05, 15.169], [-3.342, 4.578, 15.206], [-3.04, 7.575, 15.276], [-0.765, 1.199, 15.331], [-6.245, 5.36, 15.386], [-6.012, 8.399, 15.435], [-8.888, 8.862, 15.46], [-9.245, 5.872, 15.495], [-0.2, 5.575, 16.412], [-1.858, 4.353, 16.417], [-3.576, 3.121, 16.426], [-3.179, 6.088, 16.432], [-0.603, 2.682, 16.451], [-1.47, 7.34, 16.435], [-2.324, 1.417, 16.453], [-6.553, 3.731, 16.478], [-4.443, 7.966, 16.493], [-4.777, 4.941, 16.482], [1.003, 3.812, 16.51], [2.767, 5.07, 16.542], [-7.731, 5.591, 16.542], [-10.776, 6.237, 16.55], [-6.127, 6.841, 16.546], [-7.456, 8.6, 16.62], [-5.714, 9.802, 16.629], [-4.62, 6.439, 17.657], [-1.679, 5.851, 17.643], [-2.108, 2.902, 17.655], [-7.987, 4.062, 17.688], [0.85, 2.35, 17.698], [-7.647, 7.086, 17.707], [-5.045, 3.429, 17.667], [1.248, 5.333, 17.692], [-7.229, 10.126, 17.745], [-3.574, 3.166, 18.828], [-0.225, 5.603, 18.84], [-0.642, 2.638, 18.844], [-6.514, 3.735, 18.831], [-3.146, 6.132, 18.817], [-5.697, 9.768, 18.836], [-6.117, 6.748, 18.822], [2.716, 5.039, 18.871], [-9.116, 7.406, 18.859], [-4.836, 4.937, 18.816], [-1.463, 7.33, 18.821], [-1.893, 4.379, 18.824], [-7.816, 5.563, 18.848], [-4.426, 7.94, 18.824], [-10.805, 6.235, 18.869], [-7.423, 8.598, 18.865], [-2.327, 1.431, 18.844], [1.042, 3.841, 18.855], [-2.94, 7.624, 19.976], [-3.366, 4.655, 19.989], [0.002, 7.087, 20.006], [-5.914, 8.254, 19.977], [-6.317, 5.237, 19.98], [-8.913, 8.917, 20.006], [-9.312, 5.887, 19.993], [-0.438, 4.133, 20.013], [-0.865, 1.154, 20.017], [-1.474, 7.35, 21.161], [-1.904, 4.408, 21.179], [-2.335, 1.45, 21.182], [-4.428, 7.905, 21.121], [-4.848, 4.916, 21.143], [-7.408, 8.58, 21.128], [-7.814, 5.536, 21.124], [1.046, 3.862, 21.168], [-10.797, 6.228, 21.152], [-6.519, 3.727, 21.131], [-3.136, 6.139, 21.151], [-3.585, 3.18, 21.169], [-5.707, 9.755, 21.134], [-6.117, 6.739, 21.129], [2.726, 5.035, 21.158], [-9.127, 7.403, 21.139], [-0.213, 5.613, 21.18], [-0.664, 2.647, 21.171], [-4.625, 6.407, 22.287], [-5.06, 3.438, 22.334], [-1.679, 5.886, 22.358], [-7.631, 7.06, 22.254], [-8.013, 4.013, 22.263], [0.825, 2.365, 22.3], [-7.208, 10.094, 22.268], [-2.129, 2.941, 22.359], [1.261, 5.358, 22.348], [-3.169, 6.134, 23.493], [-3.591, 3.218, 23.53], [-0.197, 5.659, 23.541], [-6.148, 6.666, 23.372], [-6.56, 3.666, 23.456], [-9.105, 7.434, 23.397], [-5.706, 9.743, 23.378], [-0.626, 2.698, 23.481], [2.756, 5.02, 23.467], [-4.382, 7.891, 23.431], [-4.82, 4.927, 23.476], [-1.459, 7.363, 23.533], [-7.45, 8.576, 23.389], [-7.811, 5.528, 23.382], [1.029, 3.848, 23.481], [-10.816, 6.226, 23.391], [-1.905, 4.414, 23.538], [-2.362, 1.461, 23.516]]}, "structure_relaxed_in_r2scan": {"lattice_angstrom": [[3.81, 5.388, 0.0], [-11.43, 5.388, 0.0], [-3.763, 0.498, 39.992]], "species": ["Ti", "Ti", "Ti", "Ti", "Ti", "Ti", "Ti", "Ti", "Ti", "H", "H", "H", "H", "H", "H", "H", "H", "H", "H", "H", "H", "H", "H", "H", "H", "H", "Ti", "Ti", "Ti", "Ti", "Ti", "Ti", "Ti", "Ti", "H", "S", "S", "S", "S", "S", "Zn", "S", "S", "S", "Zn", "S", "Zn", "Zn", "Zn", "Zn", "Zn", "Zn", "Zn", "S", "S", "S", "S", "S", "S", "S", "S", "Zn", "Zn", "Zn", "Zn", "S", "S", "S", "S", "Zn", "Zn", "Zn", "Zn", "S", "S", "S", "S", "Zn", "Zn", "Zn", "Zn", "S", "S", "S", "S", "Zn", "Zn", "Zn", "Zn", "S", "S", "S", "S", "Zn", "Zn", "Zn", "Zn", "S", "S", "S", "S", "Zn", "Zn", "Zn", "Zn", "S", "S", "S", "S", "Zn", "Zn", "Zn", "Zn", "S", "S", "S", "S", "Zn", "Zn", "Zn", "Zn", "Zn", "Zn", "Zn", "S", "S", "Zn", "S", "S", "Zn", "Zn", "S", "S", "S", "S", "Zn", "Zn", "Zn", "Zn", "S", "S", "S", "S", "S", "S", "H", "Ti", "Ti", "Ti", "Ti", "Ti", "Ti", "Ti", "Ti", "Ti", "H", "H", "H", "H", "H", "H", "H", "H", "H", "H", "H", "H", "H", "H", "H", "H", "H", "Ti", "Ti", "Ti", "Ti", "Ti", "Ti", "Ti", "Ti", "Ti", "H", "H", "H", "H", "H", "H", "H", "H", "H", "H", "H", "H", "H", "H", "H", "H", "H", "H", "Ti", "Ti", "Ti", "Ti", "Ti", "Ti", "Ti", "Ti", "Ti", "H", "H", "H", "H", "H", "H", "H", "H", "H", "H", "H", "H", "H", "H", "H", "H", "H", "H", "Ti", "Ti", "Ti", "Ti", "Ti", "Ti", "Ti", "Ti", "Ti", "H", "H", "H", "H", "H", "H", "H", "H", "H", "H", "H", "H", "H", "H", "H", "H", "H", "H"], "cartesian_positions_angstrom": [[-2.2, 7.695, -15.494], [-8.486, 6.066, -15.403], [-2.591, 4.728, -15.414], [-5.536, 5.417, -15.46], [-8.111, 9.015, -15.324], [-5.169, 8.348, -15.357], [0.388, 4.193, -15.292], [-2.994, 1.723, -15.289], [-0.024, 1.276, -15.275], [-5.753, 3.863, -14.418], [-8.69, 4.518, -14.312], [-9.919, 6.374, -14.219], [-6.991, 5.8, -14.281], [-8.251, 7.498, -14.198], [-2.794, 3.245, -14.204], [-3.7, 7.991, -14.286], [-4.105, 5.061, -14.286], [1.88, 3.937, -14.116], [-1.155, 4.44, -14.16], [-6.6, 8.714, -14.144], [-0.748, 7.336, -14.237], [0.11, 2.772, -14.108], [3.566, 5.146, -14.118], [-2.463, 6.216, -14.261], [0.567, 5.647, -14.04], [-1.525, 1.487, -14.027], [-7.176, 4.185, -13.263], [-4.366, 3.503, -13.218], [-10.097, 4.89, -13.125], [-1.373, 3.02, -12.902], [-3.988, 6.534, -13.09], [-6.82, 7.236, -12.989], [2.141, 5.362, -12.884], [-1.072, 5.872, -12.97], [-5.666, 5.708, -12.773], [-2.272, 7.897, -11.964], [-8.248, 5.615, -11.768], [-2.972, 4.63, -11.705], [0.302, 4.374, -11.551], [-7.729, 9.284, -11.529], [0.612, 1.811, -11.41], [-5.635, 6.778, -9.744], [-1.802, 6.718, -9.316], [-9.749, 6.753, -9.349], [0.095, 5.488, -9.408], [-1.804, 1.393, -9.729], [-3.73, 5.536, -9.35], [-7.727, 10.596, -9.407], [-7.649, 5.682, -9.421], [-5.656, 8.018, -7.756], [-1.896, 8.133, -7.566], [-9.619, 8.085, -7.48], [-1.865, 2.661, -7.74], [-3.775, 4.019, -7.619], [-0.006, 4.071, -7.577], [-7.624, 4.091, -7.706], [-7.633, 9.291, -7.555], [-5.694, 6.741, -5.76], [-1.917, 6.758, -5.674], [-9.531, 6.682, -5.657], [-1.895, 1.36, -5.761], [-7.596, 5.374, -5.737], [-3.793, 5.382, -5.719], [-0.018, -0.023, -5.721], [-0.012, 5.43, -5.692], [-7.62, 4.041, -3.81], [-3.81, 4.041, -3.81], [-7.62, 9.429, -3.81], [0.0, 4.041, -3.81], [-5.715, 8.082, -3.81], [-5.715, 2.694, -3.81], [-9.525, 8.082, -3.81], [-1.905, 2.694, -3.81], [-5.715, 6.735, -1.905], [-1.905, 6.735, -1.905], [-9.525, 6.735, -1.905], [-1.905, 1.347, -1.905], [-7.62, 5.388, -1.905], [-3.81, 5.388, -1.905], [0.0, 0.0, -1.905], [0.0, 5.388, -1.905], [-7.62, 4.041, 0.0], [-3.81, 4.041, 0.0], [-7.62, 9.429, 0.0], [0.0, 4.041, 0.0], [-5.715, 8.082, 0.0], [-5.715, 2.694, 0.0], [-9.525, 8.082, 0.0], [-1.905, 2.694, 0.0], [-5.715, 6.735, 1.905], [-1.905, 6.735, 1.905], [-9.525, 6.735, 1.905], [-1.905, 1.347, 1.905], [-7.62, 5.388, 1.905], [-3.81, 5.388, 1.905], [0.0, 0.0, 1.905], [0.0, 5.388, 1.905], [-7.62, 4.041, 3.81], [-3.81, 4.041, 3.81], [-7.62, 9.429, 3.81], [0.0, 4.041, 3.81], [-5.715, 8.082, 3.81], [-5.715, 2.694, 3.81], [1.905, 2.694, 3.81], [-1.905, 2.694, 3.81], [-5.721, 6.741, 5.724], [-1.897, 6.734, 5.697], [-9.532, 6.739, 5.744], [-1.898, 1.344, 5.727], [-7.629, 5.394, 5.707], [-3.806, 5.404, 5.686], [-0.004, -0.014, 5.732], [0.01, 5.383, 5.709], [-3.778, 4.035, 7.557], [0.008, 4.041, 7.609], [-7.635, 4.039, 7.611], [-7.638, 9.431, 7.669], [-1.889, 8.112, 7.564], [-5.738, 8.088, 7.633], [-1.878, 2.668, 7.654], [-9.541, 8.064, 7.675], [-3.775, 5.41, 9.419], [0.032, 5.391, 9.51], [-7.668, 5.393, 9.502], [-1.872, 6.759, 9.458], [-5.736, 6.683, 9.506], [-7.624, 10.743, 9.609], [-1.88, 1.355, 9.607], [-9.552, 6.73, 9.637], [-5.585, 3.0, 11.045], [-1.928, 2.985, 11.283], [-3.789, 4.258, 11.362], [-7.642, 3.958, 11.353], [-0.027, 4.181, 11.422], [-7.581, 9.279, 11.477], [1.752, 2.82, 11.456], [-5.648, 7.882, 11.472], [-8.04, 4.672, 13.507], [-6.917, 10.021, 13.554], [-5.101, 7.01, 13.744], [1.189, 1.998, 13.916], [-2.065, 2.798, 13.937], [-1.782, 5.899, 13.994], [-5.275, 3.558, 14.086], [1.5, 5.22, 14.104], [-7.499, 8.37, 14.306], [-0.394, 4.084, 15.189], [-0.004, 7.037, 15.186], [-3.324, 4.549, 15.248], [-3.063, 7.567, 15.295], [-0.778, 1.193, 15.334], [-6.223, 5.359, 15.373], [-6.038, 8.375, 15.428], [-8.895, 8.866, 15.43], [-9.208, 5.854, 15.464], [-0.197, 5.572, 16.43], [-1.861, 4.346, 16.441], [-3.578, 3.108, 16.449], [-3.173, 6.084, 16.45], [-0.595, 2.654, 16.476], [-1.484, 7.339, 16.446], [-2.323, 1.41, 16.464], [-6.55, 3.733, 16.474], [-4.46, 7.966, 16.493], [-4.768, 4.93, 16.498], [1.024, 3.794, 16.504], [2.77, 5.056, 16.525], [-7.723, 5.577, 16.537], [-10.746, 6.245, 16.532], [-6.123, 6.827, 16.543], [-7.479, 8.596, 16.604], [-5.697, 9.79, 16.586], [-4.624, 6.446, 17.645], [-1.669, 5.848, 17.651], [-2.101, 2.887, 17.659], [-7.989, 4.052, 17.679], [0.871, 2.336, 17.69], [-7.64, 7.081, 17.698], [-5.051, 3.44, 17.667], [1.262, 5.324, 17.692], [-7.208, 10.126, 17.712], [-3.576, 3.174, 18.833], [-0.21, 5.595, 18.844], [-0.629, 2.623, 18.848], [-6.525, 3.751, 18.832], [-3.148, 6.146, 18.819], [-5.696, 9.764, 18.839], [-6.118, 6.76, 18.822], [2.742, 5.021, 18.861], [-9.1, 7.395, 18.849], [-4.845, 4.949, 18.818], [-1.467, 7.341, 18.822], [-1.888, 4.376, 18.826], [-7.816, 5.561, 18.835], [-4.434, 7.946, 18.819], [-10.789, 6.22, 18.852], [-7.407, 8.596, 18.843], [-2.32, 1.417, 18.844], [1.066, 3.829, 18.849], [-2.944, 7.633, 19.983], [-3.369, 4.666, 19.991], [0.005, 7.087, 20.008], [-5.918, 8.257, 19.983], [-6.326, 5.249, 19.982], [-8.89, 8.91, 20.011], [-9.303, 5.878, 19.998], [-0.418, 4.116, 20.013], [-0.849, 1.136, 20.016], [-1.475, 7.365, 21.166], [-1.898, 4.405, 21.176], [-2.328, 1.43, 21.178], [-4.432, 7.933, 21.136], [-4.854, 4.945, 21.15], [-7.401, 8.574, 21.142], [-7.818, 5.546, 21.138], [1.062, 3.832, 21.171], [-10.789, 6.203, 21.155], [-6.54, 3.746, 21.137], [-3.151, 6.155, 21.153], [-3.59, 3.188, 21.162], [-5.708, 9.759, 21.136], [-6.124, 6.749, 21.13], [2.742, 5.017, 21.157], [-9.108, 7.391, 21.138], [-0.209, 5.605, 21.173], [-0.645, 2.627, 21.165], [-4.637, 6.433, 22.295], [-5.067, 3.458, 22.324], [-1.679, 5.891, 22.346], [-7.623, 7.06, 22.273], [-8.026, 4.03, 22.285], [0.84, 2.331, 22.3], [-7.204, 10.079, 22.285], [-2.123, 2.928, 22.343], [1.264, 5.332, 22.334], [-3.172, 6.17, 23.498], [-3.596, 3.213, 23.513], [-0.202, 5.638, 23.525], [-6.142, 6.704, 23.408], [-6.559, 3.708, 23.474], [-9.106, 7.405, 23.432], [-5.714, 9.746, 23.414], [-0.627, 2.665, 23.471], [2.752, 4.999, 23.471], [-4.412, 7.921, 23.454], [-4.846, 4.952, 23.473], [-1.47, 7.377, 23.527], [-7.453, 8.571, 23.421], [-7.824, 5.55, 23.409], [1.039, 3.825, 23.48], [-10.793, 6.199, 23.414], [-1.913, 4.414, 23.514], [-2.341, 1.441, 23.494]]}}], "notes_on_the_results": {"notes": ["in cells 1, 2, 3 and 4 the two interfaces together are rich in the semiconductor's anions, as the search could choose among a face's endings and add atoms; a real contact with fewer to draw on could have another barrier", "the search could add or remove atoms at the chemical potentials given, as if from a reservoir, and the interface energy includes what that gained; had the two crystals been their only source, with pure elements left over, the same cells would give 1.90 J/m², or less if those elements reacted in turn", "the learned potential has this contact's own cell up to 6% from r²SCAN's, so its choice of cells, and the strain energy that the interface energy rests on, are less sure", "the calculated gap is 0.2 to 0.4 eV narrower than the measured one"]}, "run_times": ["structure search with the learned potential PET-MAD, 8 runs (117 to 278 atoms): 635 to 2,098 s each on 16 vCPUs (AMD EPYC).", "r²SCAN relaxation in our DFT code, 4 runs (117 to 257 atoms): 134 to 355 s each on 16 vCPUs (AMD EPYC, Intel Xeon).", "r²SCAN single point in our DFT code (257 atoms): 529 s on 60 vCPUs (AMD EPYC).", "r²SCAN single point in our DFT code, 3 runs (117 to 253 atoms): 85 to 193 s each on 16 vCPUs (AMD EPYC, Intel Xeon)."]}